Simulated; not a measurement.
{"formula": "C11H15N5O3", "space_group": "P-1", "property": "Bader charges", "method": {"name": "r²SCAN+rVV10, with Bader's analysis of the density", "program": "our DFT code", "known_error": "In our tests on over 100 crystals, our DFT code's and VASP's mean charges of an element differed by 0.01 e in the median, and by about 0.3 e at most, in perchlorates, where our DFT code's match a calculation with all the electrons."}, "notes": ["Sites are numbered by element in the order of the structure's list, and are given only where an element's atoms differ by 0.05 e or more.", "A Bader charge is not an oxidation state: in a salt it's usually smaller, and in an alloy it also counts how the atoms share the space.", "Our own script averages the atoms' charges, and gives any maximum of the density on a bond between two like atoms of a non-metal or metalloid to those atoms.", "The remaining notes are on the crystal's structure and ground state.", "In a crystal of molecules, the gap in r²SCAN+rVV10 was typically 35 to 45% narrower than by G₀W₀ in our tests."], "values": {"mean_charges_e": {"C": 0.66, "H": 0.21, "O": -1.27, "N": -1.32}, "charges_of_unlike_sites_e": {"C1": 0.32, "C2": 1.03, "C3": 1.27, "C4": 0.02, "C5": -0.01, "C6": 1.95, "C7": 1.27, "C8": -0.03, "C9": 1.07, "C10": 0.04, "C11": 0.32, "H1": 0.05, "H2": 0.48, "H3": 0.51, "H4": 0.06, "H5": 0.08, "H6": 0.52, "H7": 0.08, "H8": 0.07, "H9": 0.05, "H10": 0.06, "H11": 0.5, "H12": 0.06, "H13": 0.08, "H14": 0.07, "H15": 0.51, "N1": -1.31, "N2": -1.29, "N3": -1.37, "N4": -1.28, "N5": -1.35}, "mean_basin_volumes_Å3": {"C": 8.1, "H": 5.2, "O": 16.5, "N": 13.8}}, "structure": {"cell": {"a": 6.886, "b": 9.47, "c": 9.612, "alpha": 91.03, "beta": 107.51, "gamma": 94.2}, "sites": [["C", "2i", 0.0978, 0.0468, 0.178], ["C", "2i", 0.1143, 0.4869, 0.8361], ["C", "2i", 0.1519, 0.1535, 0.4258], ["C", "2i", 0.165, 0.3913, 0.9472], ["C", "2i", 0.224, 0.1378, 0.5763], ["C", "2i", 0.2339, 0.9117, 0.3893], ["C", "2i", 0.3026, 0.0133, 0.6368], ["C", "2i", 0.2885, 0.4422, 0.084], ["C", "2i", 0.3198, 0.6754, 0.9981], ["C", "2i", 0.3677, 0.582, 0.1121], ["C", "2i", 0.3783, 0.7672, 0.5924], ["H", "2i", 0.0553, 1.0068, 0.8655], ["H", "2i", 0.0617, 0.465, 0.3638], ["H", "2i", 0.0943, 0.6401, 0.3155], ["H", "2i", 0.0929, 0.1578, 0.1516], ["H", "2i", 0.1021, 0.2823, 0.9247], ["H", "2i", 0.1312, 0.6945, 0.7868], ["H", "2i", 0.2026, 0.9961, 0.1319], ["H", "2i", 0.2119, 0.2237, 0.6481], ["H", "2i", 0.2487, 0.6899, 0.5826], ["H", "2i", 0.3226, 0.3701, 0.173], ["H", "2i", 0.366, 0.8693, 0.9162], ["H", "2i", 0.4666, 0.7852, 0.7065], ["H", "2i", 0.4628, 0.6216, 0.2188], ["H", "2i", 0.473, 0.7288, 0.5297], ["H", "2i", 0.4817, 0.858, 0.1031], ["O", "2i", 0.0745, 0.2613, 0.3651], ["O", "2i", 0.2276, 0.8097, 0.3059], ["O", "2i", 0.3675, 0.9929, 0.7712], ["N", "2i", 0.0055, 0.5466, 0.3009], ["N", "2i", 0.17, 0.0394, 0.3363], ["N", "2i", 0.1926, 0.6244, 0.8658], ["N", "2i", 0.3071, 0.9027, 0.5381], ["N", "2i", 0.3875, 0.8119, 0.0076]], "relaxed_in": "r²SCAN+rVV10", "starting_structure": "a measured one from the Crystallography Open Database"}, "ground_state": {"method": "r²SCAN+rVV10", "program": "our DFT code", "energy_above_hull_meV_per_atom": 133, "magnetic_order": "none"}, "notes_on_the_results": {"notes": ["The basins leave out 4% of the cell, where the density is under 0.001 electrons per bohr³.", "The remaining notes are on the crystal's structure and ground state.", "Its volume ends 6% smaller than in the measured structure from which it began. The calculation leaves out thermal and zero-point expansion."]}, "run_times": {"this_property": ["Our DFT code, r²SCAN+rVV10 single point with Bader charges (68 atoms, 80 k-points): 25 s on 16 vCPUs (AMD EPYC)."]}}